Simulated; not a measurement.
{"film": "amorphous InGaZnO₄ of low density (5.53 g/cm³)", "defect": "an oxygen vacancy", "series": "Oxygen vacancies in amorphous InGaZnO₄ of low density (5.53 g/cm³), from site to site", "method": "Plane-wave PAW DFT in our DFT code, at the one k-point (¼, ¼, ¼) and at the film's own fixed lattice. r²SCAN found the structures, with the middle of a smooth cutoff at 330 eV in the searches and then at 540 eV. HSE06, DD-PBE0 and HISS are single points at those structures, at 510 eV. DD-PBE0 has 1/ε∞ = 0.292 of exact exchange, by the film's calculated ε∞, and HISS is a double range-separated hybrid. An even number of electrons was relaxed without spin, and then tested for a lower magnetic state in r²SCAN, but in the hybrids only at saddles with a narrow gap. \"HSE06, relaxed\" is no single point, but has each structure converged again in HSE06. At each charge DFT relaxed starting structures about the site, and for a full shell that stayed there a learned potential proposed more. The lowest form at the site was taken, which needn't be the lowest in the cell. Where hops were searched, it then settled, step by step, into any lower minimum that it reaches with its electrons kept, either over less than 0.2 eV or, if that minimum is no hop away, by a way no higher than its lowest hop. Values are for the settled form unless they say otherwise. A vacancy lies at that O site of the perfect film which is left over when all O are matched to those by the least movement, so it can move while trapped electrons stay on some of the same metals. An ionised one often settles at another site, and its main level then includes that move. Annealing, which wasn't done, would let an ionised one find lower sites and the glass close up further about it, and so raise its levels. A formation energy has the Fermi level at the conduction edge, counts O from ½O₂ and H from ½H₂ at rest, and has Kumagai and Oba's correction for a charge's images. A level (q/q′) is the Fermi level at which those charges tie. Levels are counted from the same method's conduction edge in the perfect cell, with its atoms at rest, so a negative one is in the gap and a positive one in the band. That edge is at Γ, from a 2×2×2 mesh. Electrons that spread over more than a quarter of the atoms are the band's, and give no value. Atoms' shares and charges, lengths and harmonic wavenumbers are r²SCAN's. A free energy adds the ideal gas and three modes for each atom that comes or goes, and no other change in the film's vibrations or edges. To see whether the glass itself had relaxed, each full shell's form was undone, with any missing O put back in the best of up to 25 holes. A form one hop away wasn't, and may include such a gain. It's the end of one of the lowest few hops, and others may end lower. In, Ga and Zn count as bonded to O within 2.65, 2.35 and 2.5 Å, and to H within 2.45, 2.2 and 2.25. A bond to O is broken or made if it passes that by 0.15 Å on both sides. Coordinates are in Å from the O, the vacant site, the H or the middle of two H.", "film's_making": "The film is modelled by 8 cubic, periodic and stoichiometric cells of 168 atoms, with no surface and no hydrogen of their own. A learned potential cooled each from a melt, at 10 K/ps from 1,900 to 700 K, in a swollen box that it then released, which left it less dense, with wider voids. r²SCAN relaxed the cells to zero pressure, though a cube keeps a shear stress of about 1 GPa, and aged them: it put a vacancy (neutral, and +2) or a proton at each O, or a hydride beside each metal atom, relaxed, undid that and relaxed again, and kept any form that was over 0.04 eV lower with no O–O or metal–metal bond. A wider search can still find lower ones. A sputtered or ALD film isn't made so, and its structure may differ.", "known_errors": "At 34 sites r²SCAN's search was repeated with twice the effort and another seed. Of their 60 forms, 49 kept their energy within 0.05 eV. Seven came out lower, by up to 0.4 eV (about 30% of r²SCAN's gap), and four higher, by up to 0.75. Forms in five compositions were relaxed again in cells eight times as large, in r²SCAN at the lower cutoff and with no new search. Some bare vacancies then gave their electrons to the band, and fell by 0.4 to 1.5 eV (30% of r²SCAN's gap or more), so the small cell can hold forms that a film wouldn't. They were all three neutral ones whose filled level lay within 0.3 eV of the conduction edge, three of 13 from there to 0.7, and seven of nine at +1 within 0.6, but none of 13 deeper forms. With electrons kept at the defect, 39 levels moved by 0.05 eV (root mean square; 4% of that gap), and 81 formation energies by 0.06, but 20 others, in which more than five atoms move over 0.5 Å, by 0.18 (15%). At the same structures, 16 r²SCAN levels differed in VASP by 0.04 eV, and 40 formation energies by 0.07 (root mean squares; 3 and 5% of the gap). From each method's conduction edge, 29 levels lay on average 0.57 eV higher in r²SCAN than in the RPA with G₀W₀'s edge, and 0.40 higher in HSE06 (19 and 14% of G₀W₀'s gap). DD-PBE0's and HISS's differed from the RPA's by 2 and 5% of it (root mean squares), though their gaps are 17% wider. Where the ionised vacancy barely stays at its site, how far it settles depends on the search. ", "lab_check": "We found no measured thermodynamic level or formation energy of this defect in an amorphous film, so those and their trends with composition are unchecked. In crystalline ZnO, each method makes the vacancy deep, with no stable +1 charge, as is observed. Its filled level's depth there was 32% (1.0 eV) less than its absorption peak's energy in HSE06, which misses our bar of 0.8 eV, and 9 to 11% less in DD-PBE0 and HISS. With no bar set, 53 neutral vacancies' filled levels in amorphous InGaZnO₄ were compared with the mean optical depths of states in two sorts of transistor, which were put down to vacancies only by comparison with DFT. On average HSE06's were 17 and 31% too shallow, DD-PBE0's 36 and 13% too deep, and HISS's within 15%. HSE06's gap of amorphous InGaZnO₄ is 21% under measured ones, and DD-PBE0's and HISS's are 8 to 9% over.", "cell": {"atoms": "In24 Ga24 Zn24 O96", "side_Å": 13.09, "film's_density_g/cm³": 5.53}, "site": "cell 5, site 166 (GaZn3), an O that was chosen at random, apart from its cell's others", "that_O_in_the_perfect_film": {"its_metals_(and_how_many_O_each_has)": "Ga at 1.91 Å (5 O), Zn at 2.01 Å (4 O), Zn at 2.03 Å (4 O), Zn at 2.19 Å (5 O)", "Bader_charge_e": -1.29, "electron's_potential_energy_over_the_mean_at_O_eV": -0.23, "atoms_within_3.5_Å_xyz": "O 0.00 0.00 0.00; Ga 0.66 -0.22 1.78; Zn -0.28 -1.86 -0.71; Zn -0.96 1.65 0.69; Zn 0.90 1.10 -1.66; O 2.53 0.45 1.22; O -1.19 -0.80 2.51; O 0.13 1.46 2.51; O -2.82 0.94 0.54; O 0.26 0.03 -3.13; O 1.88 2.53 -0.72; Zn -2.86 -0.73 1.41; O 1.33 -2.41 -1.82; O 0.19 -3.33 0.49; O -1.54 -2.03 -2.24"}, "cell's_gap_eV": {"r²SCAN": 1.24, "HSE06": 2.42, "DD-PBE0": 3.53, "HISS": 3.3, "HSE06, relaxed": 2.49}, "calculated_static_permittivity_in_the_correction": 11.0, "charges": [{"charge": "+2", "starting_structures": "28, of which 1 went to another place or bonding", "film's_change": {"furthest_move": "Zn by 2.40 Å", "move_over_0.5_Å": "4 Zn and 2 O", "bonds_broken": "2 Zn–O", "bonds_made": "5 Zn–O"}, "atoms_within_3.5_Å_xyz": "Ga 0.72 -0.10 2.17; Zn 0.86 1.40 -1.97; O 2.27 0.40 1.16; O -1.06 -0.66 2.42; O 0.15 -0.08 -2.88; O -2.88 0.94 0.46; Zn -2.76 -0.67 1.32; O 1.82 2.58 -0.76; O 0.35 1.50 3.05; Zn -0.36 -3.13 -1.42", "formation_energy_eV": {"r²SCAN": 3.32, "HSE06": 3.58, "DD-PBE0": 4.51, "HISS": 4.45, "HSE06, relaxed": 3.64}, "of_which_the_images'_correction_in_r²SCAN_eV": 0.38, "a_lower_form_one_hop_away": {"hop": "the vacancy moves", "barrier_in_r²SCAN_eV": 0.62, "formation_energy_eV": {"r²SCAN": 2.41, "HSE06": 2.6, "DD-PBE0": 3.56, "HISS": 3.53, "HSE06, relaxed": 2.67}}}, {"charge": "+1", "starting_structures": "5, of which 5 gave electrons to the conduction band", "no_form": "r²SCAN found none here, and the hybrids weren't tried."}, {"charge": "0", "starting_structures": "35, of which 5 gave electrons to the conduction band", "trapped_electrons": {"of_the_highest_filled_level": "Zn with 2 O has 22% (and gains 0.63 e), Ga with 4 O has 15% (and gains 0.44 e), Zn with 4 O has 7% (and gains 0.14 e)", "closest_of_those_metals": "Zn–Ga at 2.50 Å, against 2.71 in the perfect film"}, "film's_change": {"furthest_move": "Zn by 1.45 Å", "move_over_0.5_Å": "2 Zn and 1 O", "bonds_broken": "2 Zn–O", "bonds_made": "2 Zn–O"}, "atoms_within_3.5_Å_xyz": "Zn -0.87 1.47 0.37; Ga 0.59 -0.04 1.72; Zn 0.93 1.20 -1.65; O 2.52 0.49 1.08; O 0.17 -0.09 -2.84; O -1.24 -0.72 2.48; O -2.83 0.95 0.48; O 0.33 1.38 2.91; Zn -2.87 -0.69 1.39; O 1.62 -1.41 2.55; O 2.00 2.66 -0.80; Zn -0.33 -3.12 -1.44", "trapped_electrons'_Kohn–Sham_level_eV": {"r²SCAN": -0.56, "HSE06": -1.13, "DD-PBE0": -2.08, "HISS": -1.6, "HSE06, relaxed": -1.32}, "formation_energy_eV": {"r²SCAN": 3.89, "HSE06": 3.8, "DD-PBE0": 3.9, "HISS": 4.24, "HSE06, relaxed": 3.78}}], "level_(+2/0)_from_the_conduction_edge_eV": {"r²SCAN": 0.28, "HSE06": 0.11, "DD-PBE0": -0.31, "HISS": -0.1, "HSE06, relaxed": 0.07}, "that_level_with_the_lower_forms_one_hop_away_eV": {"r²SCAN": 0.74, "HSE06": 0.6, "DD-PBE0": 0.17, "HISS": 0.36, "HSE06, relaxed": 0.55}, "stable_charge_at_the_conduction_edge,_before_any_hop": {"r²SCAN": "+2", "HSE06": "+2", "DD-PBE0": "0", "HISS": "0", "HSE06, relaxed": "+2"}, "those_methods_agree_on_it": false, "notes": ["In DD-PBE0 and HISS, the other charge is the stable one after that hop."], "note_on_the_runs": "A run of rough relaxations has up to four, with the time of all and the steps of the longest.", "run_times": ["rough r²SCAN relaxations of a search, in our DFT code, 27 runs (167 to 168 atoms): 52 to 603 s each on 8 vCPUs (AMD EPYC, Intel Xeon).", "relaxations with a learned potential, and not DFT, 2 runs (167 atoms): 6 to 7 s each on one shared H100.", "r²SCAN relaxation and single point, in our DFT code, 5 runs (167 to 168 atoms): 224 to 280 s each on 8 vCPUs (AMD EPYC, Intel Xeon).", "single points in HSE06, DD-PBE0, HISS, with the search for lower states, in our DFT code, 3 runs (167 to 168 atoms): 41 to 66 s each on one H200.", "HSE06 relaxation and single point, in our DFT code, 3 runs (167 to 168 atoms): 21 to 27 s each on one H200.", "rough r²SCAN relaxations of a search, in our DFT code, 3 runs (167 atoms): 393 to 424 s each on 4 vCPUs (AMD EPYC).", "the molecule O₂ in each method, in our DFT code (2 atoms): 229 s on 8 vCPUs (AMD EPYC).", "r²SCAN force constants by finite differences, in our DFT code (168 atoms): 238 s on 8 vCPUs (AMD EPYC).", "single points in r²SCAN, HSE06, DD-PBE0, HISS, with the search for lower states, in our DFT code (168 atoms): 127 s on one H200.", "single points in HSE06, with the search for lower states, in our DFT code (168 atoms): 36 s on one H200."]}